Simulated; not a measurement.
{"formula": "HfZrO4", "space_group": "P2_1", "property": "point defect", "of": {"defect": "interstitial H"}, "method": {"name": "DD-RSH-CAM supercell at one k-point, with the atoms relaxed from where r²SCAN left them after a search in PBEsol, and corrected for its size, with r²SCAN's changes of energy in a larger supercell of 192 atoms", "program": "VASP 6.6.1, with our DFT code for the band gap and the permittivities, and pydefect 0.10.1 for the correction", "known_error": "Hydrogen's levels were 0.13 eV from measured ones on average in eight semiconductors, though in wide gaps it came out deep where a shallow state is also seen; those tests had no larger supercell and no relaxation in the hybrid."}, "notes": ["Charges from +1 to −3 were calculated, in a supercell of 96 atoms whose images lie 10.5 Å apart. There, at one mean-value k-point, away from Γ, VASP relaxed 45 defect structures with PBEsol, and then, with r²SCAN, the best at each charge that the defect held. A relaxation stops, often at its first step in the second functional, once it is predicted to gain under 4 meV more in the first or 8 meV in the second, and that gain is counted. One that runs out of steps may have up to 50 meV left. The size correction (after Kumagai and Oba) uses a static permittivity of 20 to 26 by axis.", "VASP then relaxed the perfect cell and six of the defect's structures in DD-RSH-CAM, on the same lattice. The perfect cell's atoms moved by up to 0.06 Å, which gained 0.19 eV, and the defect's structures were given the same moves beforehand. The valence-band top is the perfect cell's highest level, moved by r²SCAN's step from its k-point to the true top. The gap of 6.74 eV is DD-RSH-CAM's by our DFT code on r²SCAN's structure, plus the 0.06 eV by which relaxing widened it at the cell's k-point. These values leave out spin–orbit coupling, which narrows the ground state's gap by 0.03 eV. DD-RSH-CAM's share of exact exchange falls from 100% at short range to 20% at long range, which is the inverse of the crystal's electronic permittivity, and is half way between at 0.3 Å. Where a band edge is made of d levels whose shell isn't full, DD-RSH-CAM's gap can be far too wide: by 1 to 3 eV in the monoxides from MnO to NiO (Liu et al., 2020, J. Phys.: Condens. Matter 32, 015502). In our tests it is 0.7 eV too wide in TiO₂, whose shell is empty, and in LiCoO₂, whose cobalt has no moment, it is 6.5 eV where HSE06 gives 4.2.", "The study in r²SCAN has these doubts. A charge more negative than −1 would be unusual for this defect, and isn't counted. Its last electrons may be trapped on the host's atoms beside it. Whether a charge more negative than −1 is stable isn't known, since that turns on an energy that this method can't give. The hybrid started only from its structures, so a level beside a charge of −3 isn't settled here either.", "Only its likeliest places were calculated, so a lower one may have been missed. Only the nearest neighbours are listed, so longer bonds may be left out.", "The remaining notes are on the crystal's structure and ground state.", "The gap in r²SCAN is typically 20 to 30% too narrow, by our tests."], "caution": "Some of these results are doubtful; see the notes after them.", "structure": {"cell": {"a": 5.051, "b": 5.078, "c": 5.267, "beta": 90.03}, "sites": [["Hf", "2a", 0.2324, 0, 0.032], ["Zr", "2a", 0.2341, 0.5011, 0.4687], ["O", "2a", 0.0367, 0.2498, 0.7327], ["O", "2a", 0.0386, 0.7501, 0.7709], ["O", "2a", 0.428, 0.1387, 0.3662], ["O", "2a", 0.4338, 0.6433, 0.133]], "relaxed_in": "r²SCAN", "starting_structure": "an ordered model of a disordered alloy, made by putting other elements into a structure from the Materials Project or the Crystallography Open Database and relaxing it with the learned potential PET-OMat"}, "values": {"host_band_gap_eV": 6.74, "stable_charges": [1, -1], "further_charges_may_be_stable": true, "transition_levels": [{"charges": "+1/-1", "above_valence_band_eV": 4.71, "below_conduction_band_eV": 2.03}]}, "ground_state": {"method": "r²SCAN", "program": "our DFT code", "energy_above_hull_meV_per_atom": 19, "magnetic_order": "none"}, "notes_on_the_results": {"notes": ["With r²SCAN, VASP also relaxed the states that are stable or nearly so in a larger supercell, of 192 atoms whose images lie 14.3 Å apart, and corrected them likewise. That changed their energies by 0.00 eV at +1, +0.02 eV at 0, +0.03 eV at −1, +0.06 eV at −2 and +0.10 eV at −3. DD-RSH-CAM wasn't run in that cell, and its energies at those charges are given the same changes.", "As the Fermi level rises through the gap, the defect's charge seems to go from +1 to −1, then −3. (+1/−1) lies 4.71 eV above the valence-band top and 2.03 eV below the conduction-band bottom. It takes more than one electron at once (negative U), and there the charge 0 lies 1.28 eV higher. (−1/−3) isn't settled, and came out 5.96 eV above the valence-band top and 0.78 eV below the conduction-band bottom. It takes more than one electron at once (negative U), and there the charge −2 lies 0.12 eV higher.", "Counting from the valence-band top, the study from r²SCAN's energies, in HSE06's gap of 5.7 eV, has (+1/−1) at 3.90 eV; (−1/−3) at 5.20 eV. That puts (+1/−1) 1.81 eV and (−1/−3) 0.50 eV below HSE06's conduction-band bottom. Not all of that study's levels are settled.", "At a charge of +1, it has 1 O at 0.96 Å. At a charge of −1, it has 1 Zr at 1.98 Å, 1 Hf at 2.06 Å and 5 O at 2.15 to 2.34 Å. At a charge of −3, it has 1 Zr at 1.93 Å, 2 Hf at 2.00 to 2.08 Å and 3 O at 2.13 to 2.30 Å, and 2 O atoms have moved 0.7 Å away from it.", "The defect's own relaxation in DD-RSH-CAM gained 0.12 eV at +1, 0.10 eV at 0, 0.05 eV at −1, 0.07 eV at −2 and 0.09 eV at −3.", "From H₂ gas at 1000 K and 1 bar, whatever else that would form, H⁺ costs −2.74 eV with the Fermi level at the valence-band top.", "The following capture's numbers are only for information, and aren't settled, since one of its two states isn't counted as stable. At a charge of −3 the defect can capture a hole from the valence-band top, which frees 5.84 eV. The atoms then move, by 4.0 amu^½ Å in mass-weighted distance, and give 1.07 eV to phonons, so the emission peaks at 4.76 eV. Of that relaxation, 0.26 eV is the correction for the cell's size, mostly for the ions' polarisation beyond it. The motion and its forces are only those within the cell. By the forces that set off that motion, the phonons' mean energy is 54 meV, and so the Huang–Rhys factor is 20. That makes the band 0.57 eV wide at half its height in the cold, and 0.64 eV at 300 K. The two states' parabolas cross 5.3 eV up, which is the classical barrier to capture without light. Any error in DD-RSH-CAM's gap passes into these energies. This capture is at the level (−2/−3), 5.84 eV above the valence-band top and 0.90 eV below the conduction-band bottom. That isn't among the levels above, since the state at a charge of −2 misses being stable by 0.12 eV where it comes nearest. In that state, with one unpaired electron and 61% of the atoms' spin on one Zr, it has 1 Zr at 1.96 Å, 2 Hf at 2.02 to 2.19 Å and 4 O at 2.16 to 2.35 Å."]}, "run_times": {"this_property": ["Our DFT code, r²SCAN DFPT permittivity and Born charges with their ground state (12 atoms, 90 k-points, 90-point k-mesh for the density and further k-points of its own for the field's response): 8 s on 16 vCPUs (AMD EPYC).", "Our DFT code, RPA@r²SCAN dielectric matrix at one q-point with its ground state (12 atoms, 4 k-points, 1,213 empty bands, 150 eV screening cutoff): 12 s on 16 vCPUs (AMD EPYC).", "Our DFT code, DD-RSH-CAM single point (12 atoms, 36 k-points): 28 s on 16 vCPUs (Intel Xeon).", "Our DFT code, DD-RSH-CAM's screened stand-in single point with band energies (12 atoms, 36 k-points, bands at 9 k-points): 82 s on 16 vCPUs (AMD EPYC).", "Our DFT code, r²SCAN single point (12 atoms, 90 k-points): 17 s on 4 vCPUs (Intel Xeon Platinum 8488C).", "Our DFT code, HSE06 single point with band energies (12 atoms, 36 k-points, bands at 9 k-points): 2.0 min on 16 vCPUs (AMD EPYC).", "Our DFT code, r²SCAN single point with band energies (12 atoms, 128 k-points, bands at 4 k-points): 21 s on 4 vCPUs (Intel Xeon).", "Our DFT code, r²SCAN DFPT Γ-point phonons, permittivity and Born charges with their ground state (12 atoms, 90 k-points, 90-point k-mesh for the density and further k-points of its own for the field's response): 1.8 min on 4 vCPUs (Intel Xeon 6975P-C).", "pydefect, finite-size charge corrections, 65 runs: 2 to 4 s each on 4 vCPUs, summing to 2.7 min.", "Its runs, timed or not, include those on the perfect crystal, and the semilocal search for the defect's structures."]}}